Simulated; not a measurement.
{"material": "amorphous B₄₃Al₃₂Si₂₅ oxide", "nominal_atomic_percent": {"Al": 12.19, "B": 16.38, "O": 61.9, "Si": 9.52}, "how_its_cells_were_made": "The learned potential PET-MAD-S 1.6 cooled 6 melts of about 98 atoms (starting temperature 3800 to 4300 K) at 100 to 120 K/ps, with its pressure corrected to DFT's, to 45% of their starting temperature, and then to 300 K in a few ps. VASP, in r²SCAN+rVV10 without spin, then relaxed each glass's atoms and volume at 0 K. Springs kept the hot anions from pairing. So fast a quench leaves more disorder than a real glass has, and the composition may really crystallise or unmix.", "caution": "Some of these results are doubtful; see the notes after them.", "cells": 6, "density": {"method": "The volume that VASP's r²SCAN+rVV10 gave after the learned potential's quench.", "known_error": "It was 4% from the measured density (root mean square) in 45 oxide glasses and dense films.", "caution": "Some of these results are doubtful; see the notes after them.", "g_per_cm3": 2.21, "notes_on_the_results": {"caution": ["In cells 1 and 5, 8.2 to 11% of the volume lies over 2.2 Å from any atom, where another cell of this glass has 2%. Such holes can put the density, the conductivity and the dielectric constants far under a dense film's."]}}, "thermal_conductivity": {"method": "Calculated by the harmonic theory of Allen and Feldman, in r²SCAN+rVV10 without spin, by our plane-wave PAW DFT code. That relaxed each cell's atoms again at its volume, to 0.003 eV/Å, and found its force constants by perturbation theory, at 500 eV and Γ. They were interpolated to 4×4×4 wavevectors, with the long-ranged forces of the Born charges. A mode's diffusivity sums its couplings to the others by the heat flux, and we gave that sum's delta function a Gaussian's standard deviation of 1.7 to 1.8 meV, which is four spacings of the lower half of the modes. The modes have Bose–Einstein statistics, and the structure is frozen at every temperature. Anharmonicity, the long free paths of sound waves, any electrons' heat and a film's interfaces are left out.", "known_error": "It usually reads low, and it failed its check on films. For about 55 bulk oxide glasses at room temperature, it gave a median 0.8 of the measured value, and 0.65 to 1.1 for eight in ten. About a quarter of those were measured as diffusivities, which we multiplied by our own heat capacities. For 19 oxide and nitride films the median was 0.8 too, but that range was 0.5 to 1.6, and it predicted the changes between one laboratory's films no better than assuming none. In–Zn and In–Ga–Zn oxides read 0.45 to 0.75, and no oxide of Hf or Zr could be checked. Other temperatures are nearly unchecked, and the cold values can be much lower still, as Si₃N₄'s was at 100 K.", "numerical_tests": "In tests on three to fourteen oxide cells each, other k-points, a higher cutoff or HSE06 moved the value at 300 K by under 2%. Twice the atoms moved Al₂O₃'s by 2%, and SiO₂'s by −1 ± 8%. VASP's force constants, with our own sum, agreed within 3% in two cells.", "at_300_k_w_per_m_k": 0.765, "its_standard_error_over_the_cells": 0.04, "by_cell_at_300_k_w_per_m_k": {"1": 0.631, "2": 0.877, "3": 0.749, "4": 0.832, "5": 0.719, "6": 0.784}, "thermal_diffusivity_at_300_k_mm2_per_s": 0.426, "by_temperature_w_per_m_k": {"100 K": 0.374, "150 K": 0.518, "200 K": 0.625, "250 K": 0.704, "300 K": 0.765, "400 K": 0.85, "500 K": 0.905, "600 K": 0.941}}, "minimum_thermal_conductivity": {"method": "Cahill and Pohl's formula, for comparison, with the speeds of sound from Voigt's averages of VASP's r²SCAN+rVV10 elastic constants. For those a learned potential proposed how the ions follow a strain.", "known_error": "For about 75 oxides and nitrides, the value at 300 K was a median 1.0 times the measured one, and 0.7 to 1.6 for eight in ten. Such cells' Young's moduli average about a fifth under the measured ones, so the speeds are probably a tenth low.", "longitudinal_and_transverse_speeds_km_per_s": [5.43, 3.2], "at_300_k_w_per_m_k": 1.0, "at_high_temperature_w_per_m_k": 1.2}, "thermodynamics": {"method": "Our harmonic sums over the same r²SCAN+rVV10 modes of our DFT code, at constant volume.", "known_error": "They weren't checked against measurements. They leave out anharmonicity, expansion, the glass transition and the configurational entropy.", "heat_capacity_j_per_g_k": {"100 K": 0.291, "150 K": 0.451, "200 K": 0.591, "250 K": 0.71, "300 K": 0.811, "400 K": 0.968, "500 K": 1.08, "600 K": 1.15}, "vibrational_entropy_at_300_k_j_per_k_and_mole_of_atoms": 13.7, "zero_point_energy_mev_per_atom": 111.0}, "vibrations": {"method": "Our sums over the same harmonic r²SCAN+rVV10 modes and Allen–Feldman diffusivities of our DFT code, with the cells pooled. A participation ratio is 1 where all atoms share a mode's energy equally.", "known_error": "They weren't checked against measurements. In four cells of various glasses, VASP's wavenumbers agreed within about 5 cm⁻¹ (root mean square). So small a cell describes the lowest band poorly, and overstates a localised mode's participation ratio.", "columns": ["per cent of the modes", "their mean diffusivity in mm²/s", "per cent of the conductivity at 300 K", "their mean participation ratio at Γ", "per cent of the infrared intensity at Γ, by the Born charges of every cell"], "by_wavenumber_per_cm": {"0 to 100": [5.9, 0.774, 18.4, 0.41, 0.1], "100 to 200": [11.8, 0.581, 26.8, 0.43, 0.5], "200 to 300": [11.3, 0.467, 19.2, 0.42, 1.6], "300 to 400": [10.8, 0.376, 13.2, 0.41, 3.6], "400 to 500": [9.0, 0.316, 8.1, 0.4, 5.0], "500 to 600": [7.1, 0.274, 4.6, 0.34, 4.9], "600 to 700": [9.3, 0.253, 4.5, 0.29, 7.5], "700 to 800": [7.5, 0.242, 2.8, 0.27, 7.6], "800 to 900": [4.9, 0.151, 0.9, 0.2, 6.0], "900 to 1000": [3.6, 0.087, 0.3, 0.14, 5.7], "1000 to 1100": [4.8, 0.111, 0.3, 0.12, 10.8], "1100 to 1200": [4.1, 0.169, 0.3, 0.11, 11.1], "1200 to 1300": [3.0, 0.163, 0.2, 0.1, 9.7], "1300 to 1400": [2.0, 0.173, 0.1, 0.1, 6.5], "1400 to 1500": [2.6, 0.234, 0.1, 0.07, 12.5], "1500 to 1600": [1.7, 0.162, 0.0, 0.06, 4.9], "1600 to 1700": [0.4, 0.089, 0.0, 0.04, 1.5], "2000 to 2100": [0.1, 0.019, 0.0, 0.02, 0.6]}}, "dielectric_response": {"method": "Perturbation theory in r²SCAN+rVV10 by our DFT code, on a shifted 2×2×2 mesh, with the ions' part from the harmonic modes at Γ. One soft mode can dominate that part in a cell, so these are medians over every cell.", "known_error": "These weren't themselves checked against measurements. In 356 oxide cells both constants were a median 2% above those of a method in VASP, whose static constant erred by about 25% against measured oxides. That one was 1.6 to 1.8 times too high for five of nine films with much La or Zr, and only 0.4 to 0.6 of the four highest measured constants, those of Nb₂O₅, SrTa₂O₆, LaLuO₃ and a bismuth borate.", "electronic_dielectric_constant": 2.29, "static_dielectric_constant": 4.61, "mean_born_charges_e": {"Al": 2.73, "B": 2.17, "O": -1.6, "Si": 3.15}}, "notes_on_the_results": {"caution": ["In these cells, as last relaxed in r²SCAN+rVV10 by our DFT code, boron has only two neighbours within 2 Å at 2 of 96 sites. The learned potential's fast quench often leaves such atoms, which a real glass needn't have. In r²SCAN+rVV10, cells with them typically have a harmonic mode at 1,800 to 2,100 cm⁻¹, which cells without them lack."]}, "run_times": ["r²SCAN+rVV10 relaxation, perturbation theory with a field and Allen–Feldman sums in our DFT code, 6 runs (97 to 100 atoms): 245 to 663 s each on 16 vCPUs (AMD EPYC)."]}